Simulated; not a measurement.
{"formula": "SrMo(PO4)2", "space_group": "P-1", "property": "magnetic ordering temperature, exchange couplings and magnons", "method": {"name": "r²SCAN+U (U = 2.7 eV on Mo) fit to collinear orders' energies, with a classical Monte Carlo", "program": "The DFT code and UppASD 6.0.2", "known_error": "On oxides and fluorides with a U it was mostly too low, and came within a quarter of the measured ordering temperature for 7 of 9 in our first test but only 1 of 11 in a second, where it gave 0.1 to 2 times the measured one, and it was far too high for a ferromagnetic iodide."}, "notes": ["These values belong to the calculated collinear order, which may well not be the real one, and another order would have others.", "The couplings are from the energies of collinear orders, with the relaxed crystal held. 18 runs were made, in cells of up to 48 atoms. The k-meshes have 16 to 30 points.", "The model leaves out anisotropy, which can hold a collinear order against a small gain.", "The Curie–Weiss temperature is much rougher than an ordering temperature, and can have the wrong sign where couplings compete.", "A coupling's neighbours are the number of such pairs that an atom of its first site has, on average.", "With the same couplings, quantum spins S would have mean-field and Curie–Weiss temperatures (S + 1)/S times as large as these classical ones.", "With a U the couplings and magnons may still be too strong. Classical spins order too low, which can hide that in the temperature.", "The remaining notes are on the crystal's structure and ground state.", "The gap in r²SCAN+U may be too narrow, but a U on Mo or W can also open a gap in a crystal that is really a metal.", "r²SCAN+U can choose the wrong magnetic order, or give one to a crystal that really has none."], "caution": "Some of these results are doubtful; see the notes after them.", "structure": {"cell": {"a": 5.503, "b": 7.128, "c": 9.013, "alpha": 106.63, "beta": 97.98, "gamma": 100.36}, "sites": [["Sr", "2i", 0.2068, 0.2768, -0.0041], ["Mo", "2i", 0.1405, 0.8437, 0.5785], ["P", "2i", 0.1218, 0.5144, 0.7559], ["P", "2i", 0.3625, 0.0341, 0.2954], ["O", "2i", 0.086, 0.5705, 0.1716], ["O", "2i", 0.0703, 0.7215, 0.7404], ["O", "2i", 0.1074, 0.3724, 0.5866], ["O", "2i", 0.1609, 0.979, 0.3942], ["O", "2i", 0.2253, 0.0095, 0.1327], ["O", "2i", 0.3756, 0.5485, 0.859], ["O", "2i", 0.4229, 0.0863, 0.7103], ["O", "2i", 0.4736, 0.7549, 0.6018]], "relaxed_in": "r²SCAN+U (U = 2.7 eV on Mo)", "starting_structure": "a calculated one from the Alexandria database"}, "values": {"neel_temperature_K": null, "mean_field_temperature_K": null, "curie_weiss_temperature_K": -25, "model_keeps_the_order": false, "magnon_bandwidth_meV": null, "mean_spins_with_what_they_induce_μB": {"Mo": 2.0}, "chief_couplings": [{"pair": "Mo–Mo", "distance_Å": 3.44, "neighbours": 1, "spins": "opposed", "J_meV": -4.6}, {"pair": "Mo–Mo", "distance_Å": 4.59, "neighbours": 1, "spins": "opposed", "J_meV": -1.24}, {"pair": "Mo–Mo", "distance_Å": 4.78, "neighbours": 1, "spins": "opposed", "J_meV": -0.16}, {"pair": "Mo–Mo", "distance_Å": 5.5, "neighbours": 2, "spins": "parallel", "J_meV": -0.25}, {"pair": "Mo–Mo", "distance_Å": 6.8, "neighbours": 1, "spins": "opposed", "J_meV": 0.01}]}, "ground_state": {"method": "r²SCAN+U", "program": "dft", "energy_above_hull_meV_per_atom": 98, "magnetic_order": "antiferromagnetic"}, "notes_on_the_results": {"notes": ["They are fitted to E = −Σ J e·e over pairs of unit vectors, so a positive J favours parallel spins. There are 7 couplings, out to 7.6 Å, which take in those of longer bonds. Of the couplings, 2 are too small to tell from none, and taken as none. The fit misses the energies by 0.00 meV per spin, where those energies span 6.4 meV per spin. One of the orders lies 0.37 meV per spin below the calculated order.", "All of one atom's couplings add up to: Mo +5.48 meV. In such a sum each counts as positive where it favours this order. In the model, parallel spins lie 6.0 meV per spin above this order, with the structure held.", "Cooled in UppASD, the model ends in a spiral or canted state, 0.36 meV per spin below this order. That gain is 11.7% of the cooled state's energy. In that state the Mo–Mo pairs at 4.78 Å that are opposed in this order have a mean cosine of +1.00, and the Mo–Mo pairs at 5.50 Å that are parallel in this order have a mean cosine of −1.00.", "In a classical Monte Carlo (UppASD) the cooled state orders at 4.1 K, against 24 K in mean field. Since that state isn't the collinear order that was calculated, neither of its temperatures is given as a value. In one direction its order has next to no stiffness, since its layers or chains are hardly coupled or since couplings cancel, and a lone layer or chain of such spins never quite orders. So the Monte Carlo's figure is only an estimate: the temperature at which the order spreads across the finite sample that was simulated, or across one of its layers. Whether and where the real crystal orders would depend on its anisotropy and on quantum fluctuations, which are left out.", "The remaining notes are on the crystal's structure and ground state.", "A U works against bonds between atoms of Mo or W, and favours moments in their place. In this crystal, atoms of Mo or W have moments, and their polyhedra share edges or faces. Not all such neighbours really bond. But if these do, their moments, their couplings and the gap may be false, and a form with shorter bonds may be more stable. An oxide may also seem much more stable than it is: of 36 with such moments, the U lowered the energy above the hull in 28, and by over 100 meV per atom in 11."]}, "run_times": {"this_property": ["r²SCAN+U single point, 18 runs (spin-polarised): from 7 s (24 atoms, 30 k-points) to 76 s (48 atoms, 18 k-points) on 16 vCPUs, summing to 11 min.", "UppASD, classical Heisenberg Monte Carlo temperature scan with the model's ground state (2 spins and 6 couplings per cell, supercells of some thousands of spins): 45 s on 16 vCPUs (Intel Xeon).", "Together these used 3.1 vCPU-hours."]}}